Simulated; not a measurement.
{"formula": "GdTi0.25Mn0.75O3", "space_group": "Pnma", "property": "random alloy", "of": {"alloy": "GdTi1-xMnxO3", "x": 0.75}, "method": {"name": "r²SCAN+U (U = 1.7 eV on Mn and 1.4 eV on Ti) on a special quasirandom cell of 80 atoms, at 0 K and without the entropy of mixing; the gap is HSE06's without spin–orbit coupling, from that cell's highest filled level to its lowest empty one", "program": "The DFT code, and icet 4.0 for the arrangement", "known_error": "In our tests on 44 magnetic insulators of 3d metals, HSE06 missed the measured gap, mostly an edge of absorption, by 0.7 eV on average, and was usually too wide."}, "notes": ["The gap is that of one small arrangement, whose outermost levels may lie on a few atoms, so it can differ in a larger cell.", "In our tests two codes' mixing energies differed by up to 1.3 meV per atom, which here would be 0.03 eV in the interaction parameter.", "HSE06 can hold up the moments of an open d shell, and open a false gap in a compound that is really a metal, or make a real gap far too wide.", "r²SCAN+U can choose the wrong magnetic order for an end member, or give one to a crystal that really has none.", "The cell holds only 4 Ti atoms, so it is a rough stand-in for a random alloy.", "The distances are means over each shared site's 6 nearest atoms.", "The formation energy is relative to ferromagnetic hcp Gd, Mn's fitted energy, Ti's fitted energy and O₂'s fitted energy."], "values": {"band_gap_eV": 1.75, "mixing_energy_meV_per_atom": -40.6, "interaction_parameter_eV_per_shared_site": -1.083, "formation_energy_eV_per_atom": -3.167, "net_spin_moment_μB_per_atom": 0.75, "mean_sizes_of_spin_moments_in_atomic_spheres_μB": {"Gd": 6.85, "Mn": 3.64, "Ti": 0.06}, "density_g_per_cm3": 7.29, "volume_Å3_per_atom": 11.78, "volume_above_vegards_law_percent": 0.6, "mean_nearest_neighbour_distances_Å": {"Ti–O": 1.98, "Mn–O": 2.07}}, "structure": {"cell": {"a": 5.715, "b": 7.684, "c": 5.365}, "sites": [["Gd", "4c", 0.069, 0.25, 0.4826], [{"Ti": 0.25, "Mn": 0.75}, "4a", 0, 0, 0], ["O", "4c", 0.4614, 0.25, 0.6089], ["O", "8d", 0.1932, 0.5557, 0.6945]], "relaxed_in": "r²SCAN+U", "starting_structure": "one between the relaxed GdTiO3 and GdMnO3, both begun in the structure of GdTiO3, which is a calculated one from the Materials Project"}, "ground_state": {"method": "r²SCAN+U", "program": "dft", "energy_above_hull_meV_per_atom": 5}, "notes_on_the_results": {"notes": ["Among measured and predicted phases the hull is of GdMnO3 (Pnma), Gd2TiO5 (Pnma) and MnO (Fm-3m), and lies 46 meV per atom below the end members in this structure, from which the mixing energy is taken.", "The cell's spins were started in the ferrimagnetic order that was found for GdMnO3, but any on Ti as they lie in GdTiO3, with its ions' orbitals filled as in the end members. No other start was tried, so a lower state may exist, and a real alloy's spins may be disordered. The mixing energy is taken from each end member's own lowest state, which for GdTiO3 is ferrimagnetic.", "Of its spins, 12 of the 12 on Mn ended against the net moment, and none had turned over.", "The structure is the supercell's average, in GdTiO3's symmetry, and the atoms lie up to 0.20 Å from its sites. A learned potential took the relaxation's first steps, and DFT finished it."]}, "run_times": {"this_property": ["r²SCAN+U single point, 27 runs (20 atoms, spin-polarised): from 12 s (24 k-points, light settings) to 42 s (180 k-points) on 4 vCPUs, summing to 11 min.", "r²SCAN+U single point, 18 runs (spin-polarised): from 9 s to 32 s (both of those: 20 atoms, 36 k-points, light settings) on 16 vCPUs, summing to 5.0 min.", "r²SCAN+U search for the lowest filling of the orbitals, 4 runs (20 atoms, 18 k-points, spin-polarised, light settings): 18 s to 3.8 min each on 4 vCPUs, summing to 5.4 min.", "r²SCAN+U relaxation, 2 runs (20 atoms, spin-polarised): 14 s (36 k-points, 6 steps) and 60 s (90 k-points, 8 steps) on 16 vCPUs.", "r²SCAN+U single point with band energies, 3 runs (20 atoms, 180 k-points, spin-polarised): from 13 s (bands at 10 k-points) to 26 s (bands at 73 k-points) on 16 vCPUs (AMD EPYC), summing to 56 s.", "The learned potential PET-OMat, first guess at the structure, which DFT may not use (20 atoms): 10 s on 4 vCPUs (AMD EPYC).", "r²SCAN+U single point, 9 runs (20 atoms, spin-polarised): from 14 s (24 k-points, light settings) to 35 s (72 k-points, light settings) on 4 vCPUs (AMD EPYC), summing to 4.0 min.", "r²SCAN+U single point, 37 runs (spin-polarised): from 9 s (20 atoms, 72 k-points, light settings) to 7.7 min (80 atoms, 48 k-points) on 16 vCPUs, summing to 18 min.", "r²SCAN+U relaxation, 2 runs (spin-polarised): 23 s (20 atoms, 72 k-points, 5 steps) and 7.4 min (80 atoms, 3×3×3 k-mesh, 6 steps) on 16 vCPUs (AMD EPYC).", "r²SCAN+U single point with band energies, 6 runs (spin-polarised): from 19 s (20 atoms, 160 k-points, bands at 6 k-points) to 14 min (80 atoms, 48 k-points, bands at 66 k-points) on 16 vCPUs (AMD EPYC), summing to 39 min.", "The learned potential PET-OMat, relaxations of the shaken end members, with the choice of their supercell (80 atoms): 33 s on 4 vCPUs (AMD EPYC).", "icet and the learned potential PET-OMat, search for a special quasirandom structure, and its relaxation to start DFT from (80 atoms): 51 s on 4 vCPUs (AMD EPYC).", "r²SCAN+U relaxation, unconverged, 2 runs (80 atoms, 3×3×3 k-mesh, spin-polarised, 6 steps): 12 to 13 min each on 16 vCPUs (AMD EPYC).", "HSE06 single point with band energies (80 atoms, 8 k-points, bands at 3 k-points, spin-polarised): 4.9 min on 32 vCPUs (AMD EPYC).", "Together these used 30 vCPU-hours.", "Its runs, timed or not, include those on its pure end members."]}}